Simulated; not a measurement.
{"formula": "Rb2KH3", "space_group": "Immm", "property": "refractive index and optical absorption", "method": {"name": "r²SCAN+rVV10 by independent particles, moved to HSE06's gap, without excitons, local fields, phonons or spin–orbit coupling", "program": "dft", "known_error": "In our tests on 54 crystals with direct gaps over 1.2 eV, it missed the refractive index measured below the gap by 3% on average, while Abbe numbers were about a quarter too high, and absorption near the edge was often only half the measured."}, "notes": ["Coordinates of k are in the reciprocal axes of the conventional cell.", "The remaining notes are on the crystal's structure and ground state.", "The gap in r²SCAN+rVV10 is typically 20 to 30% too narrow, by our tests."], "values": {"refractive_index_at_long_wavelengths": 1.61, "electronic_permittivity": 2.58, "refractive_index_at_589_nm": 1.66, "refractive_index_at_589_nm_by_polarisation": {"along a": 1.65, "along b": 1.66, "along c": 1.65}, "birefringence_at_long_wavelengths": 0.001, "birefringence_at_589_nm": 0.001, "abbe_number": 17, "onset_of_direct_absorption_at_1_per_μm_eV": 4.06, "onset_above_band_gap_eV": 0.01, "onset_of_direct_absorption_at_10_per_μm_eV": 4.22, "direct_absorption_at_589_nm_per_μm": 0, "efficiency_of_an_ideal_solar_cell_0.5_μm_thick_by_direct_absorption_percent": 0.0}, "structure": {"cell": {"a": 4.117, "b": 5.854, "c": 12.408}, "sites": [["Rb", "4i", 0, 0, 0.3333], ["K", "2a", 0, 0, 0], ["H", "2d", 0.5, 0, 0.5], ["H", "4j", 0.5, 0, 0.1579]], "relaxed_in": "r²SCAN+rVV10", "starting_structure": "a calculated one from the Alexandria database"}, "ground_state": {"method": "r²SCAN+rVV10", "program": "dft", "energy_above_hull_meV_per_atom": 4, "magnetic_order": "none"}, "notes_on_the_results": {"notes": ["Every transition is moved up by 0.67 eV, which makes the least direct gap 4.06 eV, as in HSE06. That is also its band gap, to within 0.02 eV.", "The transition across r²SCAN+rVV10's least direct gap, at the zone-boundary point k = (0.5, 0.5, 0), is allowed: its Kane energy 2|p|²/m is 2.29 eV, as a mean over polarisations (4.6 along a, 2.3 along b and 0.00 along c).", "The polarisations' onsets lie close together: their spread, from where one reaches 1 per μm to where all do, is 0.01 eV.", "Up to 11 eV, the mean ε₂, smoothed by 0.1 eV, has peaks of 2.7 at 5.5 eV, 3.1 at 6.8 eV, 3.1 at 8.6 eV and 1.2 at 10.2 eV.", "The onsets share the error of HSE06's gap. In our tests on crystals other than halides to which it gave 4 to 6 eV, HSE06 missed 14 measured band gaps by 0.4 eV on average, nearly always too narrow, and 28 edges of absorption by as much, either way."]}, "run_times": {"this_property": ["HSE06 single point with band energies (6 atoms, 48 k-points, bands at 3 k-points): 6 s on 16 vCPUs (AMD EPYC).", "r²SCAN+rVV10 single point with independent-particle optics (6 atoms, 120 k-points, 60-point k-mesh for the optics, 43 bands, k·p interpolation between the k-points): 21 s on 4 vCPUs (Intel Xeon).", "r²SCAN+rVV10 single point with independent-particle optics (6 atoms, 120 k-points, 1 k-point for the optics, 13 empty bands): 14 s on 4 vCPUs (Intel Xeon).", "Together these used 3.9 vCPU-minutes."]}}